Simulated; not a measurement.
{"formula": "La2AgSn8", "space_group": "P4/mmm", "property": "relaxed structure and formation energy", "method": {"name": "r²SCAN", "program": "dft", "known_error": "On alloys and other crystals with few anions or none in our tests, it missed measured formation enthalpies by 0.05 eV per atom and volumes by 1.5% on average. Its competing phases and elements may have used any of our builds. Put on one zero, their energies agreed within 0.13 meV per atom in nine of ten, but about one magnetic run in fifty ended in another state."}, "notes": ["A learned potential took the relaxation's first steps, and DFT finished it. No distortion of lower symmetry was looked for, except any that an order of spins or orbitals brings, so the crystal may be unstable against one.", "The values with spin–orbit coupling rest on a further run, with no atom moved. All the others leave it out.", "The hull is built from a list of measured and predicted phases of these elements, in the same method. Most of those were relaxed by a learned potential and then loosely by DFT, which in a few left the potential's cell as it was.", "In our tests the cohesive energies of 22 transition metals missed by 0.4 eV per atom on average, and a compound carries its elements' errors in proportion.", "The states at the Fermi level are averaged over about 0.1 eV.", "A label such as Sn1 counts that element's sites, in the structure's order.", "The formation energy is relative to double hcp La, fcc Ag and grey Sn.", "Our list of phases has no other structure of this formula, so none was compared.", "r²SCAN puts grey tin, the reference for Sn, about 0.1 eV per atom too far below white tin, the metal (against the real difference in Mehl et al., arXiv:2010.07168). So a metal's formation energy can be about 0.1 eV too high for each Sn atom, as our fit to measured intermetallics also finds, with a wide scatter. That changes its energy above the hull only where elemental Sn is a competing phase."], "structure": {"cell": {"a": 4.758, "c": 13.329}, "sites": [["La", "2g", 0, 0, 0.3248], ["Ag", "1a", 0, 0, 0], ["Sn", "2e", 0, 0.5, 0.5], ["Sn", "2h", 0.5, 0.5, 0.3093], ["Sn", "4i", 0, 0.5, 0.1297]], "relaxed_in": "r²SCAN", "before_relaxation": {"source": "a calculated one from the Alexandria database", "space_group": "P4/mmm", "cell": {"a": 4.858, "c": 12.866}, "sites": [["La", "2g", 0, 0, 0.3198], ["Ag", "1a", 0, 0, 0], ["Sn", "2e", 0, 0.5, 0.5], ["Sn", "2h", 0.5, 0.5, 0.3136], ["Sn", "4i", 0, 0.5, 0.1295]]}}, "values": {"formation_energy_eV_per_atom": -0.318, "energy_above_hull_meV_per_atom": 98, "cohesive_energy_eV_per_atom": 3.67, "band_gap_eV": 0.0, "states_at_fermi_level_per_eV_per_atom": 0.48, "unenhanced_sommerfeld_coefficient_mJ_per_K2_per_mol_of_atoms": 1.14, "density_g_per_cm3": 7.35, "volume_Å3_per_atom": 27.43, "magnetic_order": "none", "formation_energy_with_spin_orbit_eV_per_atom": -0.317, "band_gap_with_spin_orbit_eV": 0.0, "states_at_fermi_level_with_spin_orbit_per_eV_per_atom": 0.5, "dimensions_of_bonding": 3, "is_polar": false, "nearest_neighbours_Å": {"Ag–Sn": 2.94, "La–Sn": 3.33}, "neighbours": {"La": "12 Sn (4 at 3.33, 4 at 3.37 and 4 at 3.52 Å) [cuboctahedron]", "Ag": "8 Sn at 2.94 Å [cube]", "Sn1": "4 La at 3.33 Å and 8 Sn (4 at 3.36 and 4 at 3.48 Å) [cuboctahedron]", "Sn2": "4 La at 3.37 Å and 8 Sn (4 at 3.37 and 4 at 3.48 Å) [cuboctahedron]", "Sn3": "2 Ag at 2.94 Å (108° apart), 7 Sn (4 at 3.36, 2 at 3.37 and 1 at 3.46 Å) and 2 La at 3.52 Å"}, "lowest_mixture_of_other_formulas": [{"formula": "La2Sn5", "space_group": "Cmmm", "share_of_atoms": 0.424, "formation_energy_eV_per_atom": -0.641, "structure_is_from": "the Materials Project"}, {"formula": "La2Ag3Sn6", "space_group": "Cmcm", "share_of_atoms": 0.333, "formation_energy_eV_per_atom": -0.433, "structure_is_by_analogy": true}, {"formula": "Sn", "share_of_atoms": 0.242}], "energy_above_that_mixture_meV_per_atom": 98}, "notes_on_the_results": {"notes": ["No moments survive from a start with parallel spins."]}, "run_times": {"relaxation_and_ground_state": ["The learned potential PET-MAD, first guess at the structure, which DFT may not use (11 atoms): 11 s on 4 vCPUs (AMD EPYC).", "r²SCAN single point, 4 runs (11 atoms): from 11 s (128 k-points, light settings) to 22 s (288 k-points) on 4 vCPUs (AMD EPYC), summing to 75 s.", "r²SCAN relaxation, 2 runs (11 atoms): 12 s (128 k-points, 8 steps) and 15 s (288 k-points, 5 steps) on 16 vCPUs (AMD EPYC).", "r²SCAN single point with band energies (11 atoms, 144 k-points, bands at 102 k-points): 14 s on 16 vCPUs (AMD EPYC).", "r²SCAN single point with density of states (11 atoms, 72 k-points, 576-point k-mesh for the density of states): 27 s on 4 vCPUs (AMD EPYC).", "r²SCAN+SOC single point with density of states (11 atoms, 72 k-points, 576-point k-mesh for the density of states): 29 s on 16 vCPUs (AMD EPYC).", "Together these used 26 vCPU-minutes."]}}